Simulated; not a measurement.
{"material": "amorphous In₇₈Al₁₃Mg₉ oxide", "nominal_atomic_percent": {"Al": 5.3, "In": 31.77, "Mg": 3.67, "O": 59.27}, "how_its_cells_were_made": "The learned potential PET-MAD-S 1.6 cooled 6 melts of about 100 atoms (starting temperature 3100 to 3600 K) at 68 to 210 K/ps, with its pressure corrected to DFT's, to 45% of their starting temperature, and then to 300 K in a few ps. VASP, in r²SCAN+rVV10 without spin, then relaxed each glass's atoms and volume at 0 K. Springs kept the hot anions from pairing. So fast a quench leaves more disorder than a real glass has, and the composition may really crystallise or unmix.", "cell": "Number 3 of 6. One cell's values scatter about the glass's.", "atoms_in_the_cell": {"Al": 5, "In": 31, "Mg": 4, "O": 58}, "structure": {"method": "A learned potential's quench, last relaxed in r²SCAN+rVV10 by our DFT code.", "cubic_cell_side_angstrom": 10.801, "positions_angstrom": {"Al": [[1.62, 3.84, 9.52], [5.19, 1.66, 2.45], [4.49, 4.24, 8.37], [8.93, 6.87, 3.9], [6.36, 5.59, 9.67]], "In": [[7.73, 3.38, 7.2], [10.62, 6.4, 8.69], [5.58, 0.33, 7.18], [10.49, 2.28, 1.56], [7.58, 0.39, 9.46], [5.32, 3.14, 5.08], [0.7, 5.53, 2.77], [7.48, 3.24, 0.44], [0.47, 7.48, 5.64], [5.68, 8.63, 1.01], [7.99, 0.22, 1.78], [2.99, 7.64, 2.58], [4.24, 4.6, 1.76], [5.96, 6.29, 4.33], [2.6, 10.38, 1.46], [10.41, 9.74, 7.52], [2.25, 2.18, 6.83], [10.39, 1.69, 9.19], [2.25, 2.26, 3.51], [4.99, 9.81, 3.87], [7.83, 9.42, 5.27], [8.49, 6.12, 0.97], [4.35, 1.78, 10.49], [5.41, 7.9, 7.4], [10.6, 9.0, 10.78], [0.0, 4.34, 6.2], [2.5, 10.07, 8.54], [10.04, 1.19, 4.86], [3.0, 5.44, 5.59], [2.93, 7.13, 9.84], [8.2, 3.71, 3.75]], "Mg": [[7.69, 8.23, 9.51], [10.64, 8.85, 2.76], [2.38, 10.33, 5.38], [8.21, 6.43, 6.86]], "O": [[6.66, 7.04, 0.08], [9.77, 8.46, 4.39], [4.6, 6.73, 5.89], [7.06, 10.1, 3.44], [0.83, 3.55, 2.73], [9.68, 9.9, 1.57], [6.29, 1.59, 0.96], [9.75, 7.73, 7.24], [1.28, 1.12, 5.13], [1.84, 6.72, 4.15], [8.98, 4.02, 1.82], [1.34, 9.16, 6.46], [3.79, 2.55, 1.66], [9.32, 4.99, 7.57], [3.91, 8.59, 8.56], [1.42, 5.57, 9.73], [6.21, 4.11, 8.48], [3.97, 3.74, 6.74], [1.84, 3.68, 5.23], [0.65, 2.82, 10.56], [0.88, 3.31, 7.96], [9.16, 10.68, 6.13], [1.29, 5.98, 6.86], [3.7, 8.31, 0.62], [3.32, 3.31, 9.37], [2.92, 9.5, 3.72], [1.2, 8.43, 9.31], [5.14, 7.8, 2.97], [10.0, 6.91, 2.29], [7.21, 9.73, 0.17], [5.67, 9.49, 5.8], [4.2, 1.51, 4.09], [9.63, 10.29, 9.37], [7.62, 6.03, 2.99], [10.05, 5.7, 4.66], [5.66, 1.17, 9.06], [6.51, 1.88, 6.21], [7.63, 7.34, 5.22], [2.57, 5.81, 1.59], [4.47, 5.88, 9.07], [2.87, 0.32, 10.34], [7.0, 4.58, 5.41], [1.32, 8.69, 1.56], [9.09, 1.59, 3.1], [5.66, 4.45, 0.33], [0.95, 0.62, 8.0], [4.7, 10.7, 1.95], [3.46, 0.43, 6.9], [4.38, 4.81, 3.89], [6.94, 6.8, 8.28], [8.56, 1.91, 8.36], [8.04, 4.9, 10.15], [9.42, 7.36, 10.19], [6.33, 2.85, 3.21], [9.32, 3.02, 5.5], [1.22, 0.91, 2.27], [6.96, 9.6, 8.08], [8.89, 1.59, 0.23]]}}, "density": {"method": "The volume that VASP's r²SCAN+rVV10 gave after the learned potential's quench.", "known_error": "It was 4% from the measured density (root mean square) in 45 oxide glasses and dense films.", "g_per_cm3": 6.22}, "thermal_conductivity": {"method": "Calculated by the harmonic theory of Allen and Feldman, in r²SCAN+rVV10 without spin, by our plane-wave PAW DFT code. That relaxed the cell's atoms again at its volume, to 0.003 eV/Å, and found its force constants by perturbation theory, at 500 eV and Γ. They were interpolated to 4×4×4 wavevectors, with the long-ranged forces of the Born charges. A mode's diffusivity sums its couplings to the others by the heat flux, and we gave that sum's delta function a Gaussian's standard deviation of 1.1 meV, which is four spacings of the lower half of the modes. The modes have Bose–Einstein statistics, and the structure is frozen at every temperature. Anharmonicity, the long free paths of sound waves, any electrons' heat and a film's interfaces are left out.", "known_error": "It usually reads low, and it failed its check on films. For about 55 bulk oxide glasses at room temperature, it gave a median 0.8 of the measured value, and 0.65 to 1.1 for eight in ten. About a quarter of those were measured as diffusivities, which we multiplied by our own heat capacities. For 19 oxide and nitride films the median was 0.8 too, but that range was 0.5 to 1.6, and it predicted the changes between one laboratory's films no better than assuming none. In–Zn and In–Ga–Zn oxides read 0.45 to 0.75, and no oxide of Hf or Zr could be checked. Other temperatures are nearly unchecked, and the cold values can be much lower still, as Si₃N₄'s was at 100 K.", "at_300_k_w_per_m_k": 0.777, "along_x_y_and_z_at_300_k_w_per_m_k": [0.799, 0.755, 0.778], "by_temperature_w_per_m_k": {"100 K": 0.428, "150 K": 0.567, "200 K": 0.664, "250 K": 0.731, "300 K": 0.777, "400 K": 0.832, "500 K": 0.862, "600 K": 0.88}}, "dielectric_response": {"method": "Perturbation theory in r²SCAN+rVV10 by our DFT code, on a shifted 2×2×2 mesh, with the ions' part from the harmonic modes at Γ. One soft mode can dominate that part in a cell.", "known_error": "These weren't themselves checked against measurements. In 356 oxide cells both constants were a median 2% above those of a method in VASP, whose static constant erred by about 25% against measured oxides. That one was 1.6 to 1.8 times too high for five of nine films with much La or Zr, and only 0.4 to 0.6 of the four highest measured constants, those of Nb₂O₅, SrTa₂O₆, LaLuO₃ and a bismuth borate.", "electronic_dielectric_constant": 4.17, "static_dielectric_constant": 14.7, "mean_born_charges_e": {"Al": 2.81, "In": 3.23, "Mg": 2.04, "O": -2.11}}, "notes_on_the_results": {"remarks": ["1 of the 6 melts showed Bragg peaks at first, and ended amorphous only when cooled again, faster."]}, "run_times": ["r²SCAN+rVV10 relaxation, perturbation theory with a field and Allen–Feldman sums in our DFT code (98 atoms): 722 s on 16 vCPUs (AMD EPYC)."]}